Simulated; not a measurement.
{"formula": "La2MnAgAs2O2", "space_group": "P-4m2", "property": "orbital make-up of the electronic states", "method": {"name": "r²SCAN, with Löwdin's projections of the states", "program": "our DFT code", "known_error": "In our tests on 61 crystals, our DFT code and VASP agreed within 0.05 eV on a centre and 1 point on a share nine times in ten, but another choice of orbitals often changes a share by 10 to 60% of itself, and typically moves a centre by 0.1 eV, or by 0.3 for an early metal's d and 0.7 for a metal's p."}, "notes": ["Our DFT code projects the states on free atoms' orbitals, made orthogonal by Löwdin's method, and our own script averages over energy, so counts and shares are approximate.", "A shell's centre is the mean energy of the middle 80% of its filled states, over all its element's atoms, and its marks are the means around their 10% and 90% points. Its count includes its share of the bonds, so a formally empty shell has one too.", "What a shell has below the lowest energy that is counted, as in the 2s bands of N, O and F, is left out, so its count can be short.", "Energies are from the Fermi level, and states are counted down to −12 eV, or −17 for As 4s. A shell may have gaps between its marks, so its centre is a mean and needn't be a level. Weight in a distant band can pull a mark far out, and the centre too.", "Densities of states are of both spins, and are converged to about 5%, except beside narrow peaks and in dips. Those at the Fermi level are averaged over about 0.1 eV, so beside a steep edge they take in its tail.", "The rest of the states lies in shells that aren't named, such as most elements' outer s, or in no orbital, as between the atoms. Most metals' empty p shells aren't projected on, so their neighbours' counts and shares take in part of that weight.", "The d shell of La is wide enough to take in part of the neighbours' states, so its weight in the filled states and at the Fermi level can be too high.", "The f shell of La is empty in the free atom, so its count is mixed in from other states, and its weight in the filled states and at the Fermi level depends much on the projection.", "The remaining notes are on the crystal's structure and ground state.", "r²SCAN can give a metal moments that are too large, or that the real one lacks, and can choose the wrong order."], "structure": {"cell": {"a": 4.142, "c": 9.135}, "sites": [["La", "2g", 0, 0.5, 0.3696], ["Mn", "1a", 0, 0, 0], ["Ag", "1b", 0.5, 0.5, 0], ["As", "2g", 0, 0.5, 0.8268], ["O", "1c", 0.5, 0.5, 0.5], ["O", "1d", 0, 0, 0.5]], "relaxed_in": "r²SCAN", "starting_structure": "a calculated one from the Open Quantum Materials Database"}, "values": {"filled_shells": {"La 5d": {"electrons_per_atom": 1.4, "centre_eV": -3.81, "lower_mark_eV": -6.3, "upper_mark_eV": -1.6}, "La 4f": {"electrons_per_atom": 0.2, "centre_eV": -2.91, "lower_mark_eV": -4.2, "upper_mark_eV": -0.7}, "Mn 3d": {"electrons_per_atom": 5.5, "centre_eV": -3.11, "lower_mark_eV": -4.4, "upper_mark_eV": -1.2}, "Ag 4d": {"electrons_per_atom": 9.8, "centre_eV": -4.91, "lower_mark_eV": -5.5, "upper_mark_eV": -3.0}, "As 4s": {"electrons_per_atom": 1.7, "centre_eV": -10.76, "lower_mark_eV": -11.3, "upper_mark_eV": -6.8}, "As 4p": {"electrons_per_atom": 4.1, "centre_eV": -2.43, "lower_mark_eV": -5.1, "upper_mark_eV": -0.5}, "O 2p": {"electrons_per_atom": 4.7, "centre_eV": -3.64, "lower_mark_eV": -4.3, "upper_mark_eV": -2.7}}, "states_at_the_fermi_level_per_eV_per_atom": 0.26, "mean_states_per_eV_per_atom_in_ranges_from_the_fermi_level": {"−1.5 to 0 eV": 0.39, "−0.3 to 0 eV": 0.32, "0 to 0.3 eV": 0.19, "0 to 1.5 eV": 0.16}, "shares_at_the_fermi_level_percent": {"As 4p": 63, "Mn 3d": 11, "La 5d": 7, "Ag 4d": 7, "O 2p": 3, "La 4f": 3, "As 4s": 1, "the rest": 6}, "states_at_the_fermi_level_per_eV_per_atom_of_its_element": {"La 5d": 0.072, "La 4f": 0.029, "Mn 3d": 0.23, "Ag 4d": 0.14, "As 4s": 0.009, "As 4p": 0.67, "O 2p": 0.034}}, "ground_state": {"method": "r²SCAN", "program": "our DFT code", "energy_above_hull_meV_per_atom": 36, "magnetic_order": "ferromagnetic"}, "notes_on_the_results": {"notes": ["Within 1.5 eV of the Fermi level the density of states, per eV and atom and averaged over about 0.1 eV, is highest (0.46) at −1.05 eV. It stays above half of that from −2.08 to +0.08 eV, which reaches beyond those 1.5 eV. Within 1.5 eV of the Fermi level it is lowest (0.076) at +0.90 eV."]}, "run_times": {"this_property": ["Our DFT code, r²SCAN single point with density of states (8 atoms, 324 k-points, 2,048-point k-mesh for the density of states, spin-polarised): 49 s on 16 vCPUs (AMD EPYC)."]}}